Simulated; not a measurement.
{"film": "amorphous Ga–Zn oxide (Ga:Zn = 1:2)", "defect": "none", "method": "Plane-wave PAW DFT in VASP 6.6.1, with the potentials In_d, Ga_d_GW, Zn, O and H, at 450 eV, in a periodic amorphous cell of about 72 metal atoms, made self-consistent at the one k-point (¼, ¼, ¼). Each run begins with a rough one in PBEsol, which in a charged cell gives a BRMIX warning, as it starts from neutral atoms. Every run is a single point at a structure that r²SCAN relaxed in our DFT code, in a cell that a learned potential had quenched. The O K edge is the absorption of X-rays by one O's 1s electron, in the dipole approximation, as the mean of three polarisations. The cell is made self-consistent, without spin, with a whole 1s electron or half of one taken from that O and from the cell, in the meta-GGA r²SCAN or LAK. With that density held, the empty levels are found at four special k-points. A line's energy is its level, plus the cost in total energy of the whole hole in the same functional, plus one constant for each method, which puts crystalline ZnO's highest peak at 537.6 eV, the median of seven published spectra, which span 1.1 eV. Lines are Gaussians, 1 eV wide at half height, and there are no vibrations or excitations of a second electron. Everything is for 528 to 548 eV. The edge is where the cross-section first reaches 0.25 Mb, the mean energy is weighted by it, and a peak is a maximum that stands out by 3% of the highest. An initial-state shift is the depth of r²SCAN's 1s level with no hole, less the mean in the perfect cell. The O were drawn at random. In, Ga and Zn count as bonded to O within 2.65, 2.35 and 2.5 Å, and to H within 2.45, 2.2 and 2.25, and H to O within 1.3.", "film's_making": "The film is modelled by 7 cubic, periodic and stoichiometric cells of 156 atoms, with no surface and no hydrogen of their own. A learned potential cooled each from a melt, at 30 K/ps from 1,900 to 700 K, at no pressure. Most compositions were cooled more slowly, but those like this one then tend to crystallise. 1 more of this film's cells was dropped for beginning to crystallise. r²SCAN relaxed the cells to zero pressure, though a cube keeps a shear stress of about 1 GPa, and aged them: it put a vacancy (neutral, and +2) or a proton at each O, or a hydride beside each metal atom, relaxed, undid that and relaxed again, and kept any form that was over 0.04 eV lower with no O–O or metal–metal bond. A wider search can still find lower ones. A sputtered or ALD film isn't made so, and its structure may differ.", "known_errors": "At three sites in r²SCAN with a whole hole, a 3×3×3 mesh in place of the four k-points changed the cross-section by 1% on average, and moved the edge and peaks by at most 0.1 eV, though a faint peak can come or go. No larger cell was tried, and no second code has repeated a spectrum.", "lab_check": "Six measured peaks of crystalline β-Ga₂O₃, In₂O₃ and Mg(OH)₂ were compared with our nearest ones. On the scale that we had fixed beforehand, from the highest peaks of ZnO and MgO, r²SCAN's with a whole hole were 1.0 eV off on average, or 30% of the peaks' spacing, which misses our bar of 15%. That matched different peaks of MgO, so after seeing the spectra we set the scale here on ZnO alone. On it the miss is 0.5 eV (15%) with a whole hole in either functional, which is no fresh test. Half a hole does as well on the oxides, but gives no separate first peak in the hydroxide. The heights weren't checked, and we found no measured spectrum of a film like these or of a defect.", "series": "O K edges: perfect cells of amorphous Ga–Zn oxide (Ga:Zn = 1:2)", "cell": {"name": "cell 5", "atoms": "Ga24 Zn48 O84", "side_Å": 12.67, "film's_density_g/cm³": 5.14}, "atoms": [{"O": "atom 144", "neighbours_(and_how_many_O_each_metal_has)": "Ga at 1.84 Å (4 O), Zn at 1.89 Å (4 O), Zn at 1.94 Å (4 O)", "initial-state_shift_in_r²SCAN_eV": 0.01, "cross-section_in_Mb_at_every_0.5_eV_from_528_eV": {"r²SCAN, whole hole": "0.00 0.00 0.00 0.00 0.00 0.00 0.01 0.04 0.12 0.33 0.65 0.87 1.00 1.05 0.98 0.89 1.01 1.08 0.93 0.72 0.63 0.64 0.57 0.49 0.44 0.44 0.45 0.40 0.40 0.42 0.41 0.39 0.39 0.38 0.39 0.38 0.35 0.32 0.30 0.30 0.32"}, "peaks_in_eV_(and_Mb)": {"r²SCAN, whole hole": "534.5 (1.05), 536.4 (1.09), 542.6 (0.43)", "r²SCAN, half a hole": "536.6 (1.31)", "LAK, whole hole": "534.4 (0.99), 536.2 (1.06), 542.6 (0.42)"}, "edge_eV": {"r²SCAN, whole hole": 532.34, "r²SCAN, half a hole": 532.31, "LAK, whole hole": 532.16}, "mean_energy_eV": {"r²SCAN, whole hole": 538.51, "r²SCAN, half a hole": 538.87, "LAK, whole hole": 538.44}}, {"O": "atom 79", "neighbours_(and_how_many_O_each_metal_has)": "Ga at 1.91 Å (4 O), Zn at 1.97 Å (4 O), Zn at 2.09 Å (4 O), Zn at 2.21 Å (4 O)", "initial-state_shift_in_r²SCAN_eV": 0.06, "cross-section_in_Mb_at_every_0.5_eV_from_528_eV": {"r²SCAN, whole hole": "0.00 0.00 0.00 0.00 0.00 0.00 0.02 0.06 0.15 0.31 0.51 0.82 1.19 1.42 1.36 1.14 0.96 0.91 0.95 0.96 0.77 0.55 0.42 0.35 0.32 0.33 0.36 0.40 0.40 0.38 0.34 0.31 0.31 0.31 0.32 0.34 0.36 0.37 0.37 0.39 0.40"}, "peaks_in_eV_(and_Mb)": {"r²SCAN, whole hole": "534.6 (1.44), 537.3 (0.97), 541.8 (0.40)", "r²SCAN, half a hole": "535.0 (1.36), 537.2 (1.38), 541.5 (0.51)", "LAK, whole hole": "534.5 (1.37), 537.2 (0.95), 541.7 (0.38)"}, "edge_eV": {"r²SCAN, whole hole": 532.33, "r²SCAN, half a hole": 532.4, "LAK, whole hole": 532.14}, "mean_energy_eV": {"r²SCAN, whole hole": 538.27, "r²SCAN, half a hole": 538.59, "LAK, whole hole": 538.19}}, {"O": "atom 93", "neighbours_(and_how_many_O_each_metal_has)": "Ga at 1.88 Å (4 O), Ga at 1.88 Å (4 O), Zn at 1.95 Å (4 O)", "initial-state_shift_in_r²SCAN_eV": 0.11, "cross-section_in_Mb_at_every_0.5_eV_from_528_eV": {"r²SCAN, whole hole": "0.00 0.00 0.00 0.00 0.00 0.00 0.01 0.03 0.09 0.23 0.44 0.72 1.08 1.37 1.35 1.16 0.86 0.63 0.64 0.70 0.63 0.65 0.68 0.57 0.51 0.50 0.47 0.48 0.53 0.54 0.46 0.40 0.40 0.36 0.34 0.36 0.38 0.40 0.41 0.40 0.39"}, "peaks_in_eV_(and_Mb)": {"r²SCAN, whole hole": "534.7 (1.40), 537.4 (0.70), 538.8 (0.69), 542.3 (0.55)", "r²SCAN, half a hole": "535.3 (1.45), 538.7 (0.88), 542.1 (0.65)", "LAK, whole hole": "534.5 (1.35), 537.3 (0.68), 538.8 (0.66), 542.2 (0.53)"}, "edge_eV": {"r²SCAN, whole hole": 532.56, "r²SCAN, half a hole": 532.6, "LAK, whole hole": 532.49}, "mean_energy_eV": {"r²SCAN, whole hole": 538.79, "r²SCAN, half a hole": 539.17, "LAK, whole hole": 538.74}}, {"O": "atom 117", "neighbours_(and_how_many_O_each_metal_has)": "Ga at 1.82 Å (4 O), Zn at 1.95 Å (4 O), Zn at 1.96 Å (4 O)", "initial-state_shift_in_r²SCAN_eV": 0.08, "cross-section_in_Mb_at_every_0.5_eV_from_528_eV": {"r²SCAN, whole hole": "0.00 0.00 0.00 0.00 0.00 0.00 0.01 0.04 0.14 0.35 0.64 0.97 1.18 1.17 1.09 1.06 1.07 0.92 0.69 0.55 0.51 0.47 0.40 0.37 0.37 0.42 0.49 0.50 0.47 0.47 0.49 0.45 0.39 0.38 0.37 0.35 0.34 0.35 0.36 0.40 0.41"}, "peaks_in_eV_(and_Mb)": {"r²SCAN, whole hole": "534.2 (1.20), 541.3 (0.51)", "r²SCAN, half a hole": "535.9 (1.36), 542.5 (0.62)", "LAK, whole hole": "534.0 (1.18), 541.3 (0.48)"}, "edge_eV": {"r²SCAN, whole hole": 532.3, "r²SCAN, half a hole": 532.28, "LAK, whole hole": 532.2}, "mean_energy_eV": {"r²SCAN, whole hole": 538.56, "r²SCAN, half a hole": 538.86, "LAK, whole hole": 538.48}}, {"O": "atom 141", "neighbours_(and_how_many_O_each_metal_has)": "Ga at 1.82 Å (4 O), Ga at 1.89 Å (4 O), Zn at 2.00 Å (4 O)", "initial-state_shift_in_r²SCAN_eV": 0.18, "cross-section_in_Mb_at_every_0.5_eV_from_528_eV": {"r²SCAN, whole hole": "0.00 0.00 0.00 0.00 0.00 0.00 0.00 0.02 0.09 0.25 0.50 0.75 0.96 1.06 1.05 1.09 1.10 0.98 0.86 0.76 0.67 0.61 0.54 0.51 0.57 0.64 0.58 0.46 0.40 0.36 0.35 0.36 0.40 0.41 0.38 0.37 0.33 0.30 0.33 0.39 0.44"}, "peaks_in_eV_(and_Mb)": {"r²SCAN, whole hole": "535.8 (1.11), 540.6 (0.64), 544.3 (0.41)", "r²SCAN, half a hole": "536.2 (1.31), 540.4 (0.84), 544.0 (0.50)", "LAK, whole hole": "535.8 (1.09), 540.5 (0.61), 544.2 (0.40)"}, "edge_eV": {"r²SCAN, whole hole": 532.5, "r²SCAN, half a hole": 532.53, "LAK, whole hole": 532.34}, "mean_energy_eV": {"r²SCAN, whole hole": 538.69, "r²SCAN, half a hole": 539.12, "LAK, whole hole": 538.63}}, {"O": "atom 85", "neighbours_(and_how_many_O_each_metal_has)": "Ga at 1.84 Å (4 O), Zn at 1.88 Å (4 O), Zn at 1.90 Å (4 O)", "initial-state_shift_in_r²SCAN_eV": -0.04, "cross-section_in_Mb_at_every_0.5_eV_from_528_eV": {"r²SCAN, whole hole": "0.00 0.00 0.00 0.00 0.00 0.00 0.02 0.08 0.17 0.31 0.53 0.83 1.08 1.17 1.09 0.97 0.90 0.94 0.99 0.85 0.56 0.38 0.39 0.50 0.55 0.50 0.45 0.42 0.39 0.38 0.37 0.34 0.30 0.30 0.34 0.40 0.44 0.46 0.43 0.40 0.37"}, "peaks_in_eV_(and_Mb)": {"r²SCAN, whole hole": "534.4 (1.17), 537.0 (0.99), 539.9 (0.55), 546.4 (0.46)", "r²SCAN, half a hole": "535.1 (1.11), 537.1 (1.34), 539.8 (0.67), 546.1 (0.51)", "LAK, whole hole": "534.2 (1.08), 536.9 (0.94), 539.7 (0.53), 546.0 (0.44)"}, "edge_eV": {"r²SCAN, whole hole": 532.32, "r²SCAN, half a hole": 532.33, "LAK, whole hole": 532.1}, "mean_energy_eV": {"r²SCAN, whole hole": 538.61, "r²SCAN, half a hole": 538.95, "LAK, whole hole": 538.49}}, {"O": "atom 143", "neighbours_(and_how_many_O_each_metal_has)": "Ga at 1.91 Å (4 O), Zn at 2.00 Å (4 O), Zn at 2.00 Å (4 O), Zn at 2.04 Å (4 O)", "initial-state_shift_in_r²SCAN_eV": 0.45, "cross-section_in_Mb_at_every_0.5_eV_from_528_eV": {"r²SCAN, whole hole": "0.00 0.00 0.00 0.00 0.00 0.00 0.00 0.01 0.07 0.20 0.44 0.75 1.05 1.18 1.06 0.88 0.83 0.88 0.92 0.92 0.89 0.86 0.84 0.73 0.60 0.49 0.43 0.43 0.44 0.43 0.39 0.35 0.32 0.29 0.31 0.36 0.37 0.36 0.39 0.40 0.40"}, "peaks_in_eV_(and_Mb)": {"r²SCAN, whole hole": "534.5 (1.18), 537.1 (0.93)", "r²SCAN, half a hole": "534.5 (1.03), 536.3 (1.03), 539.2 (1.12)", "LAK, whole hole": "534.3 (1.15), 536.8 (0.89)"}, "edge_eV": {"r²SCAN, whole hole": 532.62, "r²SCAN, half a hole": 532.54, "LAK, whole hole": 532.52}, "mean_energy_eV": {"r²SCAN, whole hole": 538.73, "r²SCAN, half a hole": 539.09, "LAK, whole hole": 538.69}}, {"O": "atom 105", "neighbours_(and_how_many_O_each_metal_has)": "Ga at 1.80 Å (4 O), Zn at 1.91 Å (4 O), Zn at 1.92 Å (4 O)", "initial-state_shift_in_r²SCAN_eV": -0.8, "cross-section_in_Mb_at_every_0.5_eV_from_528_eV": {"r²SCAN, whole hole": "0.00 0.00 0.00 0.00 0.00 0.01 0.04 0.11 0.22 0.35 0.53 0.72 0.77 0.74 0.71 0.66 0.65 0.71 0.81 0.89 0.93 0.90 0.84 0.74 0.67 0.63 0.57 0.54 0.57 0.55 0.49 0.45 0.43 0.42 0.41 0.39 0.38 0.39 0.35 0.31 0.31"}, "peaks_in_eV_(and_Mb)": {"r²SCAN, whole hole": "533.9 (0.77), 537.9 (0.93), 542.1 (0.58)", "r²SCAN, half a hole": "534.5 (0.71), 538.6 (1.08)", "LAK, whole hole": "533.7 (0.74), 537.9 (0.91)"}, "edge_eV": {"r²SCAN, whole hole": 532.13, "r²SCAN, half a hole": 532.15, "LAK, whole hole": 532.13}, "mean_energy_eV": {"r²SCAN, whole hole": 539.09, "r²SCAN, half a hole": 539.49, "LAK, whole hole": 539.05}}], "mean_spectrum_of_those_atoms": {"cross-section_in_Mb_at_every_0.5_eV_from_528_eV": {"r²SCAN, whole hole": "0.00 0.00 0.00 0.00 0.00 0.00 0.01 0.05 0.13 0.29 0.53 0.80 1.04 1.15 1.09 0.98 0.92 0.88 0.85 0.79 0.70 0.63 0.59 0.53 0.50 0.49 0.48 0.45 0.45 0.44 0.41 0.38 0.37 0.36 0.36 0.37 0.37 0.37 0.37 0.38 0.38", "r²SCAN, half a hole": "0.00 0.00 0.00 0.00 0.00 0.01 0.03 0.08 0.16 0.28 0.43 0.62 0.83 0.98 1.05 1.08 1.10 1.10 1.09 1.01 0.89 0.82 0.77 0.72 0.69 0.66 0.61 0.59 0.58 0.55 0.51 0.47 0.44 0.44 0.44 0.43 0.42 0.42 0.43 0.43 0.42", "LAK, whole hole": "0.00 0.00 0.00 0.00 0.00 0.00 0.02 0.07 0.17 0.35 0.60 0.84 1.04 1.10 1.01 0.93 0.90 0.85 0.81 0.75 0.66 0.61 0.56 0.51 0.48 0.47 0.45 0.44 0.44 0.43 0.40 0.37 0.36 0.35 0.36 0.36 0.36 0.36 0.36 0.37 0.37"}, "peaks_in_eV_(and_Mb)": {"r²SCAN, whole hole": "534.5 (1.15)", "r²SCAN, half a hole": "536.1 (1.10)", "LAK, whole hole": "534.4 (1.10)"}, "edge_eV": {"r²SCAN, whole hole": 532.4, "r²SCAN, half a hole": 532.39, "LAK, whole hole": 532.26}, "mean_energy_eV": {"r²SCAN, whole hole": 538.66, "r²SCAN, half a hole": 539.02, "LAK, whole hole": 538.59}}, "run_times": ["r²SCAN ground state, with core levels and field gradients, in VASP (156 atoms): 606 s on 16 vCPUs (AMD EPYC).", "r²SCAN single point with a core hole, and its absorption at that density, in VASP, 8 runs (156 atoms): 1,289 to 2,022 s each on 16 vCPUs (AMD EPYC, Intel Xeon).", "r²SCAN single point with half a core hole, and its absorption at that density, in VASP, 8 runs (156 atoms): 1,097 to 2,117 s each on 16 vCPUs (AMD EPYC, Intel Xeon).", "LAK single point with a core hole, and its absorption at that density, in VASP, 8 runs (156 atoms): 1,287 to 2,024 s each on 16 vCPUs (AMD EPYC, Intel Xeon).", "LAK ground state, with core levels and field gradients, in VASP (156 atoms): 540 s on 16 vCPUs (AMD EPYC)."]}